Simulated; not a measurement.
{"formula": "Mo2CuGa5", "space_group": "P-4m2", "property": "Bader charges", "method": {"name": "r²SCAN, with Bader's analysis of the density", "program": "our DFT code", "known_error": "In our tests on over 100 crystals, our DFT code's and VASP's mean charges of an element differed by 0.01 e in the median, and by about 0.3 e at most, in perchlorates, where our DFT code's match a calculation with all the electrons."}, "notes": ["Sites are numbered by element in the order of the structure's list, and are given only where an element's atoms differ by 0.05 e or more.", "A Bader charge is not an oxidation state: in a salt it's usually smaller, and in an alloy it also counts how the atoms share the space.", "Our own script averages the atoms' charges, and gives any maximum of the density on a bond between two like atoms of a non-metal or metalloid to those atoms.", "Electrons between the atoms, as in an electride, count as an atom's unless the density has a maximum there."], "caution": "The crystal's structure or ground state is in some doubt; see the notes after the results.", "structure": {"cell": {"a": 3.659, "c": 8.648}, "sites": [["Mo", "2g", 0, 0.5, 0.2618], ["Cu", "1a", 0, 0, 0], ["Ga", "1b", 0.5, 0.5, 0], ["Ga", "1c", 0.5, 0.5, 0.5], ["Ga", "1d", 0, 0, 0.5], ["Ga", "2g", 0, 0.5, 0.7808]], "relaxed_in": "r²SCAN", "starting_structure": "a calculated one from the Open Quantum Materials Database"}, "values": {"mean_charges_e": {"Mo": 0.18, "Cu": -0.24, "Ga": -0.02}, "charges_of_unlike_sites_e": {"Ga1": 0.04, "Ga2": -0.01, "Ga3": -0.03, "Ga4": -0.06}, "mean_basin_volumes_Å3": {"Mo": 16.4, "Cu": 12.7, "Ga": 14.1}}, "ground_state": {"method": "r²SCAN", "program": "our DFT code", "energy_above_hull_meV_per_atom": 4, "magnetic_order": "none"}, "notes_on_the_results": {"notes": ["The remaining notes are on the crystal's structure and ground state.", "The ground state's bands, in r²SCAN, touch or overlap only slightly, and that functional can close a real gap."]}, "run_times": {"this_property": ["Our DFT code, r²SCAN single point with Bader charges (8 atoms, 768 k-points): 38 s on 4 vCPUs (AMD EPYC)."]}}